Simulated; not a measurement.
{"formula": "KCuMnBr5", "space_group": "C2/c", "property": "plasma frequency and Fermi velocity", "method": {"name": "r²SCAN+U+rVV10 (U = 1.7 eV on Mn)", "program": "The DFT code and BoltzTraP2 26.3.1", "known_error": "In our tests on 28 metals, its plasma frequencies missed the measured ones by 13% in the median and were mostly too high, most of all in the magnets Fe and FeSn, at 1.7 and 2.6 times the measured."}, "notes": ["BoltzTraP2 interpolated the bands from 2714 irreducible k-points. The sums over the Fermi surface are at 300 K, without spin–orbit coupling. The plasma frequency is Drude's, unscreened. All electrons are taken to have one mean free path λ, which isn't calculated. Correlations that make electrons heavier are left out.", "These figures depend on the U, and this method can leave a real Mott insulator metallic.", "These are the figures of the magnetic order that is given, and can change much with that order.", "The remaining notes are on the crystal's structure and ground state.", "r²SCAN binds monovalent Cu in halides too weakly against divalent Cu and the metal, by 0.3 to 0.5 eV for each Cu atom in our tests against measurement. So it makes the real CuCl, CuBr and CuI unstable, and halides with less Cu too stable.", "r²SCAN+U+rVV10 can choose the wrong magnetic order, or give one to a crystal that really has none."], "caution": "Some of these results are doubtful; see the notes after them.", "structure": {"cell": {"a": 8.409, "b": 12.283, "c": 9.679, "beta": 111.66}, "sites": [["K", "4e", 0, 0.3365, 0.25], ["Cu", "4e", 0, 0.6752, 0.25], ["Mn", "4a", 0, 0, 0], ["Br", "4e", 0, 0.0739, 0.25], ["Br", "8f", 0.09, 0.2069, 0.5961], ["Br", "8f", 0.1712, 0.4457, 0.9414]], "relaxed_in": "r²SCAN+U+rVV10 (U = 1.7 eV on Mn)", "starting_structure": "a calculated one from the Alexandria database"}, "values": {"plasma_frequency_eV": 0.31, "rms_fermi_velocity_1e5_m_per_s": 1.38, "resistivity_times_mean_free_path_1e-16_ohm_m2": 786, "lowest_plasma_frequency_eV": 0.17, "highest_plasma_frequency_eV": 0.44, "resistivity_times_mean_free_path_along_best_axis_1e-16_ohm_m2": 428, "resistivity_times_mean_free_path_along_worst_axis_1e-16_ohm_m2": null, "spin_polarisation_of_current_percent": 100}, "ground_state": {"method": "r²SCAN+U+rVV10", "program": "dft", "energy_above_hull_meV_per_atom": 64, "magnetic_order": "ferrimagnetic"}, "notes_on_the_results": {"notes": ["The plasma frequency is 0.44 eV at 19° from the normal to the bc plane, 0.27 at 19° from c and 0.17 along b, with a root mean square of 0.31.", "The resistivity times λ is 428 × 10⁻¹⁶ Ω m² at 19° from the normal to the bc plane, 1100 at 19° from c and 1900 along b, with a harmonic mean of 786. A product of over 999 isn't given as a value, since it is only rough, and the k-mesh's noise can make it far too low.", "The mean plasma frequency is 0.31 eV for the majority spin and 0.00 eV for the minority spin, which add in squares. In these sums the two spins have 0.06 and 0.00 states per eV and atom. With one relaxation time, the current's spin polarisation is 100%, in favour of the majority spin.", "A plasma frequency under 0.2 eV may be mostly the k-mesh's noise.", "In this method it has few carriers, whose number rests on a slight overlap of the bands, so these figures are only rough.", "The remaining notes are on the crystal's structure and ground state.", "The gap depends on the magnetic order: on the k-points of the final runs in r²SCAN+U+rVV10, an order with opposed spins at +7.9 meV per Mn has a gap of about 0.3 eV, where the given order has none.", "The crystal comes out as a metal with its U, which suits insulators: a U favours moments, and an order of charges or orbitals that would open a gap can be missed."]}, "run_times": {"this_property": ["r²SCAN+U+rVV10 single point with band energies, 17 runs (16 atoms, 240 k-points, spin-polarised): from 45 s (bands at 151 k-points) to 4.7 min (bands at 388 k-points) on 16 vCPUs, summing to 40 min.", "BoltzTraP2, band interpolation and Boltzmann transport, 5 runs (16 atoms, 6 bands): from 2 s (53 irreducible k-points) to 40 s (2,714 irreducible k-points) on 4 vCPUs (AMD EPYC), summing to 53 s.", "Together these used 11 vCPU-hours."]}}